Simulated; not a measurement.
{"formula": "Ca5MgCu4", "space_group": "C2/m", "property": "plasma frequency and Fermi velocity", "method": {"name": "r²SCAN", "program": "The DFT code and BoltzTraP2 26.3.1", "known_error": "In our tests on 28 metals, its plasma frequencies missed the measured ones by 13% in the median and were mostly too high, most of all in the magnets Fe and FeSn, at 1.7 and 2.6 times the measured."}, "notes": ["BoltzTraP2 interpolated the bands from 5007 irreducible k-points. The sums over the Fermi surface are at 300 K, without spin–orbit coupling. The plasma frequency is Drude's, unscreened. All electrons are taken to have one mean free path λ, which isn't calculated. Correlations that make electrons heavier are left out."], "structure": {"cell": {"a": 18.341, "b": 4.139, "c": 7.619, "beta": 111.92}, "sites": [["Ca", "2a", 0, 0, 0], ["Ca", "4i", 0.3086, 0, 0.9067], ["Ca", "4i", 0.353, 0, 0.4682], ["Mg", "2c", 0, 0, 0.5], ["Cu", "4i", 0.1235, 0, 0.8056], ["Cu", "4i", 0.4571, 0, 0.2546]], "relaxed_in": "r²SCAN", "starting_structure": "a calculated one from the Alexandria database"}, "values": {"plasma_frequency_eV": 3.88, "rms_fermi_velocity_1e5_m_per_s": 5.04, "resistivity_times_mean_free_path_1e-16_ohm_m2": 17.6, "lowest_plasma_frequency_eV": 3.28, "highest_plasma_frequency_eV": 4.42, "resistivity_times_mean_free_path_along_best_axis_1e-16_ohm_m2": 14.1, "resistivity_times_mean_free_path_along_worst_axis_1e-16_ohm_m2": 22.0}, "ground_state": {"method": "r²SCAN", "program": "dft", "energy_above_hull_meV_per_atom": 60, "magnetic_order": "none"}, "notes_on_the_results": {"notes": ["The plasma frequency is 4.42 eV along b, 3.85 at 10° from the normal to the ab plane and 3.28 at 10° from a, with a root mean square of 3.88. On their own k-mesh, these sums have 0.61 states per eV and atom at the Fermi level.", "The resistivity times λ is 14.1 × 10⁻¹⁶ Ω m² along b, 18.3 at 2° from the normal to the ab plane and 22.0 at 2° from a, with a harmonic mean of 17.6."]}, "run_times": {"this_property": ["r²SCAN single point with band energies, 13 runs (10 atoms, 200 k-points): from 14 s (bands at 86 k-points) to 48 s (bands at 1,251 k-points) on 16 vCPUs, summing to 6.1 min.", "BoltzTraP2, band interpolation and Boltzmann transport, 4 runs (10 atoms): from 4 s (6 bands, 86 irreducible k-points) to 14 s (7 bands, 1,662 irreducible k-points) on 4 vCPUs (AMD EPYC), summing to 32 s.", "BoltzTraP2, band interpolation and Boltzmann transport (10 atoms, 7 bands, 5,007 irreducible k-points): 60 s on 32 vCPUs (Intel Xeon).", "Together these used 2.2 vCPU-hours."]}}